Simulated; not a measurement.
{"formula": "RbLiO", "space_group": "Pnma", "property": "band gap", "method": {"name": "HSE06, without phonons or spin–orbit coupling, but for the values that name the coupling", "program": "dft", "known_error": "In our tests on 150 semiconductors to which it gave 1 to 4 eV, HSE06 missed the measured gap by 0.3 eV on average, and was up to about 1 eV too narrow in ionic ones."}, "notes": ["Coordinates of k are in the reciprocal axes of the conventional cell."], "values": {"band_gap_eV": 3.85, "gap_type": "indirect", "valence_top_at": "zone-boundary point k = (0, 0, 0.5)", "conduction_bottom_at": "Γ", "least_direct_gap_eV": 3.9, "least_direct_gap_at": "Γ", "band_gap_with_spin_orbit_eV": 3.85}, "structure": {"cell": {"a": 6.525, "b": 3.494, "c": 8.88}, "sites": [["Rb", "4c", 0.0027, 0.25, 0.1789], ["Li", "4c", 0.3977, 0.25, 0.0023], ["O", "4c", 0.187, 0.25, 0.5478]], "relaxed_in": "r²SCAN", "starting_structure": "a measured one from the Crystallography Open Database"}, "ground_state": {"method": "r²SCAN", "program": "dft", "energy_above_hull_meV_per_atom": 0, "band_gap_eV": 3.0, "magnetic_order": "none"}, "notes_on_the_results": {"notes": ["Spin–orbit coupling doesn't change the gap in r²SCAN on this structure, and so is taken not to change HSE06's."]}, "run_times": {"this_property": ["HSE06 single point with band energies (12 atoms, 32 k-points, bands at 2 k-points): 12 s on 16 vCPUs (AMD EPYC).", "r²SCAN+SOC single point with band energies (12 atoms, 48 k-points, with a search for the band edges over many further k-points): 10 s on 16 vCPUs (AMD EPYC).", "Together these used 5.9 vCPU-minutes.", "Of these, the runs added for a study of the band edges with spin–orbit coupling (methods run: r²SCAN+SOC) used 2.7 vCPU-minutes.", "A calculation may also rest on runs that weren't added for it."]}}